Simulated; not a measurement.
{"formula": "Dy2OS2", "space_group": "P2_1/c", "property": "Bader charges", "method": {"name": "r²SCAN, with Bader's analysis of the density", "program": "our DFT code", "known_error": "In our tests on ten compounds of lanthanides with 4f in the core, our DFT code's charge on the lanthanide was 0.03 to 0.08 e higher than VASP's, and no other element's differed by more."}, "notes": ["Sites are numbered by element in the order of the structure's list, and are given only where an element's atoms differ by 0.05 e or more.", "A Bader charge is not an oxidation state: in a salt it's usually smaller, and in an alloy it also counts how the atoms share the space.", "Our own script averages the atoms' charges, and gives any maximum of the density on a bond between two like atoms of a non-metal or metalloid to those atoms.", "The remaining notes are on the crystal's structure and ground state.", "Dy is calculated as trivalent, with its 4f electrons held in the core, so their moment and levels are left out. Its PAW file is pslibrary's, regenerated with an added f projector that was set by agreement with VASP.", "The gap in r²SCAN is usually too narrow, but the 4f levels that are left out, above all Pr's and Tb's, can really lie inside a wide gap, and make the real one narrower still."], "structure": {"cell": {"a": 8.256, "b": 6.879, "c": 6.849, "beta": 99.44}, "sites": [["Dy", "4e", 0.0763, 0.1434, 0.3218], ["Dy", "4e", 0.3613, 0.5539, 0.2497], ["O", "4e", 0.1166, 0.0871, 0.6498], ["S", "4e", 0.1801, 0.6344, 0.5754], ["S", "4e", 0.4236, 0.2229, 0.4697]], "relaxed_in": "r²SCAN", "starting_structure": "a measured one from the Crystallography Open Database"}, "values": {"mean_charges_e": {"Dy": 2.05, "O": -1.41, "S": -1.34}, "charges_of_unlike_sites_e": {"Dy1": 2.09, "Dy2": 2.01}, "mean_basin_volumes_Å3": {"Dy": 14.8, "O": 12.7, "S": 26.8}}, "ground_state": {"method": "r²SCAN", "program": "our DFT code", "energy_above_hull_meV_per_atom": 9, "magnetic_order_without_4f_moments": "none"}, "run_times": {"this_property": ["Our DFT code, r²SCAN single point with Bader charges (20 atoms, 120 k-points): 14 s on 16 vCPUs (AMD EPYC)."]}}